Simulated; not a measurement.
{"formula": "Li2SrGeS4", "space_group": "I-42m", "property": "point defect", "of": {"defect": "Ge vacancy"}, "method": {"name": "r²SCAN supercell at one k-point, searched from several starting structures in PBEsol, corrected for its size, and set against HSE06's band edges", "program": "VASP 6.6.1, with our DFT code for the band edges and the permittivity, and pydefect 0.10.1 for the correction"}, "notes": ["Charges from +4 to −4 were calculated, in a supercell of 48 atoms whose images lie 10.2 Å apart. There, at one mean-value k-point, away from Γ, VASP relaxed 56 defect structures with PBEsol, and then, with r²SCAN, the best at each charge that the defect held. A relaxation stops, often at its first step in the second functional, once it is predicted to gain under 4 meV more in the first or 8 meV in the second, and that gain is counted. One that runs out of steps may have up to 50 meV left. The size correction (after Kumagai and Oba) uses a static permittivity of 8.7 to 9.9 by axis.", "At a charge of −2 or above, the vacancy's holes can bond the anions around it in many ways. So further starting structures brought those anions together, or moved one towards the empty site. The most promising new structures, if any, were also relaxed in r²SCAN, and count where it finds them clearly lower. A still lower one isn't ruled out.", "The remaining notes are on the crystal's structure and ground state.", "The gap in r²SCAN is typically 20 to 30% too narrow, by our tests."], "caution": "Some of these results are doubtful; see the notes after them.", "structure": {"cell": {"a": 6.56, "c": 7.822}, "sites": [["Li", "4d", 0, 0.5, 0.25], ["Sr", "2a", 0, 0, 0], ["Ge", "2b", 0, 0, 0.5], ["S", "8i", 0.1959, 0.1959, 0.3379]], "relaxed_in": "r²SCAN", "starting_structure": "a measured one from the Crystallography Open Database"}, "values": {"host_band_gap_eV": 3.25, "stable_charges": [2, 0, -2, -4], "further_charges_may_be_stable": true, "transition_levels": [{"charges": "+2/0", "above_valence_band_eV": 1.55, "below_conduction_band_eV": 1.69}, {"charges": "0/-2", "above_valence_band_eV": 1.56, "below_conduction_band_eV": 1.69}, {"charges": "-2/-4", "above_valence_band_eV": 2.89, "below_conduction_band_eV": 0.36}], "formation_energy_with_fermi_level_at_valence_band_top_eV": {"+2": -0.55, "+1": 1.01, "0": 2.55, "-1": 4.46, "-2": 5.67, "-3": 8.71, "-4": 11.45}, "formation_energy_with_fermi_level_in_mid_gap_eV": 2.42, "growth_for_these_energies": {"favours_the_defect": "most", "chemical_potentials_from_elements_at_0_K_eV": {"Ge": -2.03}, "in_equilibrium_with": ["elemental S", "solid Li₂S from the Materials Project", "solid SrS from the Materials Project"]}, "opposite_growth": {"chemical_potentials_from_elements_at_0_K_eV": {"Ge": 0.0}, "in_equilibrium_with": ["elemental Ge"], "adds_to_formation_energy_eV": 2.03}, "capture_of_a_carrier": {"charge_before": 2, "captures": "electron", "zero_phonon_line_eV": 1.68, "relaxation_energy_eV": 0.84, "mean_phonon_energy_meV": 32, "huang_rhys_factor": 25.9, "classical_barrier_to_nonradiative_capture_eV": 0.22, "emission_peak_if_radiative_eV": 0.85, "emission_width_at_300_K_eV": 0.52}}, "ground_state": {"method": "r²SCAN", "program": "our DFT code", "energy_above_hull_meV_per_atom": 0, "magnetic_order": "none"}, "notes_on_the_results": {"notes": ["Aligned by the mean electrostatic potential, HSE06's valence-band top lies 0.44 eV below r²SCAN's, and its conduction-band bottom 0.23 eV above r²SCAN's, whose gap is 2.58 eV with the supercell's settings. Unless it is said below, a deep level stays put while those edges move, so its depth changes by that edge's shift.", "The level (+2/0) takes more than one electron at once, but there the charge +1 lies 0.01 eV higher, so near that a negative U isn't shown. The level (0/−2) takes more than one electron at once (negative U), and there the charge −1 lies 0.34 eV higher. The level (−2/−4) takes more than one electron at once (negative U), and there the charge −3 lies 0.15 eV higher.", "At a charge of −4, one Li atom nearby moves 3.9 Å, into the empty site, and then has 4 S at 2.37 Å. At a charge of −2, one Li atom nearby moves 3.9 Å, into the empty site, and then has 4 S at 2.25 to 2.41 Å, and two S have formed a bond of 2.12 Å. At a charge of 0, its 4 nearest S (at first 2.22 Å away) move about 0.3 Å inwards, and 4 atoms have between them formed 2 S–S bonds of 2.12 Å. At a charge of +2, one S atom nearby moves 2.2 Å, into the empty site, and then has 3 S at 2.07 Å.", "At a charge of +2 the defect can capture an electron from the conduction-band bottom, which frees 1.68 eV. The atoms then move, by 3.0 amu^½ Å in mass-weighted distance, and give 0.84 eV to phonons, so the emission peaks at 0.85 eV. Of that relaxation, 0.23 eV is the correction for the cell's size, mostly for the ions' polarisation beyond it. The motion and its forces are only those within the cell. By the forces that set off that motion, the phonons' mean energy is 32 meV, and so the Huang–Rhys factor is 26. That makes the band 0.39 eV wide at half its height in the cold, and 0.52 eV at 300 K. The two states' parabolas cross 0.22 eV up, which is the classical barrier to capture without light. Any error in HSE06's gap passes into these energies. This capture is at the level (+2/+1), 1.56 eV above the valence-band top and 1.68 eV below the conduction-band bottom. That isn't among the levels above, since the state at a charge of +1 misses being stable by 0.01 eV where it comes nearest. In that state, with one unpaired electron and 92% of the atoms' spin on four S, one S atom nearby moves 2.3 Å, into the empty site, and then has 3 S at 2.16 to 2.25 Å. Stiff modes rule the phonons' mean energy, so the Huang–Rhys factor is a lower bound. In our tests in GaN, this method's emission peaks were 0.15 to 0.9 eV too low.", "With the Fermi level at the conduction-band bottom, Li on Ge's site and a distant vacancy of Li together cost 1.2 eV less, so there this vacancy may turn into such a pair.", "With the Fermi level at the valence-band top, the formation energy is 1.63 eV at a charge of +4 and 0.64 eV at +3. By these runs those charges are never stable, and in a larger cell the defect may not keep them.", "With the Fermi level less than 0.28 eV above the valence-band top, or less than 0.41 eV below the conduction-band bottom, its energy is below zero, so it would form until it had pushed the Fermi level back.", "The size correction reaches 4.0 eV, so the energy at a charge of −3 and −4 is less sure. At a charge of −4 and −2 it has in effect become Li on Ge's site beside a vacancy of Li. At a charge of +2 it has in effect become S on Ge's site beside a vacancy of S. No barrier to that change was calculated, so a plain vacancy may persist, with other levels. Only the nearest neighbours are listed, so longer bonds may be left out. HSE06 often makes so wide a gap too narrow, by a few tenths of an eV or, in the widest, by over 2 eV, so levels may lie further from one edge or both than is given, and one just inside the true gap may be missed. The edges' error also passes into the formation energies of charged states, and of those with a shallow or localised carrier."], "on_the_method": {"known_error": "This sort of defect wasn't checked systematically, but donors' levels deeper than 0.1 eV were 0.4 eV from measured ones on average, and anion vacancies' 0.6 eV; formation energies were 0.5 eV off for Schottky and Frenkel pairs, nearly all in halides, and a like calculation of neutral oxygen vacancies was 0.8 eV off."}}, "run_times": {"this_property": ["Our DFT code, r²SCAN single point (8 atoms, 75 k-points): 6 s on 4 vCPUs (Intel Xeon).", "Our DFT code, HSE06 single point with band energies (8 atoms, 75 k-points, bands at 3 k-points): 24 s on 16 vCPUs (AMD EPYC).", "Our DFT code, r²SCAN single point with band energies (8 atoms, 5×5×5 k-mesh, bands at 4 k-points): 5 s on 4 vCPUs (Intel Xeon).", "Our DFT code, r²SCAN DFPT Γ-point phonons, permittivity and Born charges with their ground state (8 atoms, 5×5×5 k-mesh, further k-points of its own for the field's response): 18 s on 16 vCPUs (AMD EPYC).", "pydefect, finite-size charge corrections, 57 runs: 2 to 4 s each on 4 vCPUs, summing to 2.1 min.", "Its runs, timed or not, include those on the perfect crystal, and any on an element, but not those behind its hull of competing phases."]}}